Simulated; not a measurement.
{"material": "amorphous SiO₂/largely crystalline HfO₂ with an oxide layer of 50% Al and 50% Lu", "family": "dipole layers between amorphous silica and largely crystalline hafnia", "design": {"dopant": "Al", "codopant": "Lu", "share": 50}, "added_cations_1e14_per_cm2": {"Al": 3.63, "Lu": 3.63}, "method": "Learned potentials made this structure. NEP89 quenched the two films, and PET-MAD relaxed them, and then, with every mass set to 25 u, melted the middle of the stack at 5000 K, held it at 3200 K for 4.5 ps, cooled it to 1400 K in 9 ps and then to 100 K, and relaxed it. r²SCAN at 500 eV (PAW, Γ point, dipole correction) then relaxed it for up to 12 steps, towards 0.12 eV/Å. Atoms tagged 0 stayed where the potentials put them, and those tagged 2 moved as one body. The undoped stacks' and crystalline oxides' values were calculated beforehand in the DFT code, with the same PAW files. A threshold shift is the vacuum step of a blank, which is the same stack with a layer of HfO₂, less this stack's.", "check_against_measurements": "This method missed its check: for six elements, differences between mean shifts were 0.32 V off, where 0.25 was allowed and predicting no change gives 0.44. That supports a large change's direction, and not its size. The other quantities are unchecked. Measured with Al alone, in other stacks: +40 mV for each 10¹⁴/cm² (Suarez-Segovia et al., IEEE Electron Device Letters), and +0.12 V for 0.56 nm of its oxide (Zheng et al., IEEE Transactions on Electron Devices, 2022). No measured shift was compared for Lu.", "limits": "There is no silicon channel, gate metal or fixed charge, and the layer was put at the interface by hand. The potentials have no explicit long-range electrostatics. PET-MAD's energies favour large dipoles more than r²SCAN's do, so it probably exaggerates differences between layers. The slab's free faces can set its gap. The melt's height is fixed by an assumed volume for each oxide, which the added thickness mostly repeats.", "note": "This is one small glass. Its step scatters from glass to glass by 0.6 to 1.2 V, depending on the layer, so only the mean of many is a prediction. A state's shares are as the DFT code divides it among the atoms, and another division would give other shares.", "zero_of_the_shifts": "The blank only adds HfO₂ to HfO₂, which should shift nothing, yet its vacuum step lies 0.26 ± 0.05 V from that of the stack with no layer, for an unknown cause. So the zero of these shifts is unsure by about that much, and those from the blank were mostly more negative than the measured ones. This layer's mean shift is negative from the blank and positive from the stack with no layer, so the calculation doesn't show which way it moves a threshold.", "threshold_shift_of_all_cells_V": {"mean": -0.135, "standard_error": 0.084, "cells": 128, "mean_from_the_stack_with_no_layer": 0.13}, "r2SCAN": {"vacuum_step_hafnia_less_silica_eV": 0.114, "slab_gap_eV": 4.135, "highest_filled_state_shares": {"O": 0.95, "Si": 0.0, "Hf": 0.05, "Al": 0.0, "Lu": 0.0}, "lowest_empty_state_shares": {"O": 0.67, "Si": 0.21, "Hf": 0.03, "Al": 0.02, "Lu": 0.08}, "threshold_shift_V": -0.568, "largest_force_left_eV_per_angstrom": 0.106, "dopants": {"Al": {"effective_coordination_number": 4.14, "oxygen_bond_angstrom": 1.775, "share_of_its_oxygens_on_Si": 0.33, "share_of_its_oxygens_on_Hf": 0.67}, "Lu": {"effective_coordination_number": 4.34, "oxygen_bond_angstrom": 2.163, "share_of_its_oxygens_on_Si": 0.31, "share_of_its_oxygens_on_Hf": 0.69}}, "Si_O_Si_bridges": 43, "oxygens_on_one_Si": 10, "O_O_bonds": 0}, "structure_from_the_learned_potentials": {"cell_angstrom": [10.5, 10.5, 29.0], "elements": "O O Si Si Si O O O Si O O Si O O Si O Si O Si Si O O O O O Si O Si O O O O Si O Si Si O O Si O O O O Si O O O O O O Si O O Si O O O O O O Si O Si O Si Si O O O Si Si O O O O O O O Hf O O Hf O Hf O Hf Hf O Hf O Hf Hf O O Hf O O O Hf O O O O O O Hf O O Hf O O Hf O O Hf O Hf O Hf O Hf Hf Hf O Hf O Hf O O O Hf O O O O O O O O O Hf O O Hf Al Al O Lu O Al Lu O Al Lu O O O Lu O O O O O O", "tags": "11100011100110011011101000011110000000100010011110101111001111101011100022111121112122111221121122212221122111211111211112212211121212112211111211111111111111111111", "positions_angstrom": [[5.352, 9.463, 10.74], [9.816, 0.633, 10.714], [0.387, 6.376, 10.809], [5.177, 0.056, 6.929], [10.236, 8.836, 7.315], [8.065, 0.122, 8.628], [4.567, 3.392, 12.224], [2.157, 9.983, 10.56], [6.866, 1.691, 12.319], [1.141, 4.42, 7.709], [4.697, 5.555, 5.749], [1.118, 3.405, 11.628], [8.26, 0.958, 12.83], [2.021, 5.082, 5.344], [1.091, 3.98, 6.143], [1.172, 7.574, 11.573], [6.984, 7.804, 15.536], [6.965, 6.523, 6.892], [9.102, 10.043, 9.738], [4.851, 5.362, 9.418], [0.986, 6.455, 9.288], [5.476, 10.496, 8.492], [7.979, 6.894, 9.236], [4.266, 1.364, 6.53], [8.49, 2.088, 6.9], [3.159, 6.142, 5.874], [2.283, 10.496, 5.559], [5.353, 0.394, 10.031], [2.029, 4.035, 12.78], [1.68, 2.254, 10.572], [4.905, 7.002, 9.484], [9.384, 10.019, 6.519], [2.674, 8.983, 6.073], [4.204, 9.258, 6.65], [2.622, 1.268, 6.543], [8.585, 3.684, 6.556], [8.774, 4.814, 7.736], [2.877, 6.382, 7.462], [2.422, 0.97, 9.802], [6.706, 0.15, 6.323], [2.934, 7.616, 5.191], [1.292, 8.655, 6.904], [2.952, 1.44, 14.047], [8.154, 0.487, 7.05], [1.854, 2.555, 5.964], [8.368, 9.036, 10.76], [3.264, 4.893, 9.49], [5.384, 7.662, 15.347], [5.781, 4.921, 10.658], [9.471, 7.399, 7.122], [5.882, 4.274, 12.13], [7.084, 4.106, 5.965], [6.576, 7.343, 11.459], [9.784, 1.136, 12.254], [6.52, 1.226, 10.79], [3.719, 7.834, 11.637], [10.009, 3.853, 5.71], [5.543, 4.683, 8.112], [2.249, 9.349, 13.187], [9.299, 6.62, 11.387], [8.028, 7.458, 10.735], [7.615, 6.694, 18.507], [2.336, 8.741, 11.715], [2.164, 1.002, 8.102], [5.133, 7.886, 10.838], [2.068, 5.464, 8.525], [10.323, 2.654, 12.34], [3.985, 1.248, 10.128], [7.214, 3.296, 12.228], [8.352, 6.4, 7.755], [6.032, 5.204, 6.639], [10.206, 9.215, 8.896], [9.372, 3.228, 22.165], [1.866, 10.089, 21.546], [4.57, 1.255, 20.101], [7.357, 6.237, 15.785], [2.564, 3.525, 17.816], [5.161, 9.219, 19.174], [3.309, 8.489, 21.994], [8.715, 4.238, 15.533], [7.721, 4.357, 20.237], [8.873, 8.271, 18.365], [9.951, 8.572, 23.809], [6.03, 3.708, 21.021], [1.897, 1.494, 23.471], [3.078, 1.452, 21.808], [4.897, 5.66, 15.061], [5.037, 5.686, 20.851], [8.631, 1.395, 18.17], [4.126, 3.271, 21.96], [8.683, 1.31, 21.96], [0.551, 10.413, 19.92], [2.294, 6.588, 17.875], [6.807, 4.645, 22.705], [5.944, 10.38, 20.834], [5.158, 3.668, 19.129], [9.763, 6.922, 21.924], [7.209, 7.636, 23.736], [5.934, 6.509, 22.784], [1.362, 0.84, 15.853], [9.877, 10.064, 21.669], [1.502, 3.444, 21.671], [1.978, 8.54, 23.625], [6.802, 1.894, 21.405], [4.202, 3.507, 14.925], [0.623, 6.815, 23.384], [1.72, 6.704, 21.686], [7.722, 8.832, 20.026], [6.155, 7.384, 19.781], [2.536, 4.967, 19.929], [1.889, 4.92, 23.694], [2.901, 2.413, 16.046], [1.977, 9.986, 18.467], [1.37, 3.621, 15.353], [5.454, 1.794, 18.367], [7.191, 2.72, 17.642], [8.716, 5.132, 21.926], [10.307, 6.975, 17.583], [1.099, 3.412, 19.448], [2.883, 6.008, 15.023], [1.058, 6.684, 19.618], [3.02, 5.065, 21.985], [0.509, 3.277, 23.365], [10.479, 8.363, 19.741], [8.379, 8.432, 22.331], [9.893, 1.312, 23.653], [3.498, 8.539, 18.252], [10.451, 5.046, 19.927], [9.535, 1.399, 20.055], [7.376, 10.226, 22.329], [3.911, 5.067, 18.404], [9.913, 5.103, 23.706], [9.966, 10.19, 18.029], [5.393, 8.28, 21.547], [7.416, 6.758, 21.376], [2.836, 8.015, 20.055], [3.939, 6.656, 23.046], [4.304, 10.413, 22.232], [10.212, 2.818, 17.928], [4.781, 6.887, 18.354], [1.204, 7.162, 16.103], [8.81, 1.051, 16.117], [6.961, 0.605, 19.014], [0.685, 10.162, 23.259], [1.739, 0.199, 14.127], [1.694, 4.916, 14.239], [5.301, 4.896, 16.82], [7.509, 4.803, 17.408], [6.103, 5.295, 13.407], [4.349, 2.344, 13.562], [8.634, 5.792, 14.146], [0.309, 6.068, 14.496], [1.073, 9.942, 16.918], [10.054, 2.738, 15.806], [0.122, 8.918, 15.693], [0.491, 4.761, 10.988], [7.921, 8.062, 14.193], [8.94, 9.884, 14.861], [7.709, 8.826, 16.606], [0.053, 0.333, 13.45], [1.769, 1.612, 20.078], [5.775, 1.325, 13.421], [4.252, 1.262, 16.944], [2.462, 8.73, 16.414]]}, "structure_after_r2SCAN": {"cell_angstrom": [10.5, 10.5, 29.0], "elements": "O O Si Si Si O O O Si O O Si O O Si O Si O Si Si O O O O O Si O Si O O O O Si O Si Si O O Si O O O O Si O O O O O O Si O O Si O O O O O O Si O Si O Si Si O O O Si Si O O O O O O O Hf O O Hf O Hf O Hf Hf O Hf O Hf Hf O O Hf O O O Hf O O O O O O Hf O O Hf O O Hf O O Hf O Hf O Hf O Hf Hf Hf O Hf O Hf O O O Hf O O O O O O O O O Hf O O Hf Al Al O Lu O Al Lu O Al Lu O O O Lu O O O O O O", "tags": "11100011100110011011101000011110000000100010011110101111001111101011100022111121112122111221121122212221122111211111211112212211121212112211111211111111111111111111", "positions_angstrom": [[5.306, 9.394, 10.721], [9.76, 0.586, 10.694], [0.316, 6.246, 10.781], [5.177, 0.056, 6.929], [10.236, 8.836, 7.315], [8.065, 0.122, 8.628], [4.494, 3.158, 12.063], [2.105, 9.845, 10.48], [6.789, 1.582, 12.298], [1.141, 4.42, 7.709], [4.697, 5.555, 5.749], [1.026, 3.257, 11.546], [8.18, 0.86, 12.796], [2.021, 5.082, 5.344], [1.091, 3.98, 6.143], [1.095, 7.442, 11.54], [6.842, 7.379, 15.42], [6.965, 6.523, 6.892], [9.068, 9.992, 9.733], [4.834, 5.334, 9.408], [0.949, 6.399, 9.276], [5.476, 10.496, 8.492], [7.948, 6.891, 9.214], [4.266, 1.364, 6.53], [8.49, 2.088, 6.9], [3.159, 6.142, 5.874], [2.283, 10.496, 5.559], [5.308, 0.335, 10.036], [2.008, 3.838, 12.647], [1.573, 2.111, 10.503], [4.936, 6.963, 9.412], [9.384, 10.019, 6.519], [2.674, 8.983, 6.073], [4.204, 9.258, 6.65], [2.622, 1.268, 6.543], [8.585, 3.684, 6.556], [8.774, 4.814, 7.736], [2.877, 6.382, 7.462], [2.372, 0.855, 9.784], [6.706, 0.15, 6.323], [2.934, 7.616, 5.191], [1.292, 8.655, 6.904], [2.794, 1.207, 13.842], [8.154, 0.487, 7.05], [1.854, 2.555, 5.964], [8.356, 8.965, 10.756], [3.249, 4.875, 9.481], [5.236, 7.303, 15.299], [5.729, 4.851, 10.647], [9.471, 7.399, 7.122], [5.751, 4.113, 12.074], [7.084, 4.106, 5.965], [6.533, 7.274, 11.431], [9.702, 1.024, 12.245], [6.494, 1.167, 10.745], [3.657, 7.69, 11.501], [10.009, 3.853, 5.71], [5.543, 4.683, 8.112], [2.212, 9.132, 13.102], [9.24, 6.498, 11.331], [7.991, 7.388, 10.736], [7.443, 6.216, 18.334], [2.278, 8.586, 11.62], [2.164, 1.002, 8.102], [5.106, 7.817, 10.792], [2.068, 5.464, 8.525], [10.244, 2.544, 12.328], [3.919, 1.142, 10.155], [7.133, 3.199, 12.238], [8.352, 6.4, 7.755], [6.032, 5.204, 6.639], [10.206, 9.215, 8.896], [9.183, 2.684, 21.971], [1.677, 9.544, 21.352], [4.39, 0.712, 19.9], [7.2, 5.81, 15.679], [2.419, 3.063, 17.678], [4.997, 8.712, 18.978], [3.12, 7.945, 21.8], [8.54, 3.773, 15.399], [7.517, 3.819, 20.016], [8.713, 7.786, 18.208], [9.761, 8.028, 23.615], [5.848, 3.138, 20.839], [1.708, 0.95, 23.277], [2.888, 0.908, 21.614], [4.718, 5.306, 15.052], [4.803, 5.124, 20.565], [8.469, 0.892, 17.992], [3.937, 2.726, 21.767], [8.494, 0.765, 21.766], [0.378, 9.9, 19.74], [2.107, 6.098, 17.717], [6.618, 4.1, 22.511], [5.76, 9.838, 20.651], [4.993, 3.076, 18.953], [9.574, 6.378, 21.73], [7.02, 7.091, 23.542], [5.745, 5.964, 22.59], [1.297, 0.436, 15.746], [9.688, 9.519, 21.476], [1.312, 2.9, 21.477], [1.788, 7.996, 23.431], [6.614, 1.338, 21.203], [4.037, 3.216, 14.788], [0.434, 6.271, 23.19], [1.531, 6.16, 21.492], [7.545, 8.313, 19.878], [5.983, 6.878, 19.588], [2.313, 4.45, 19.764], [1.7, 4.375, 23.5], [2.782, 2.048, 15.922], [1.817, 9.471, 18.318], [1.211, 3.214, 15.201], [5.307, 1.232, 18.171], [7.019, 2.196, 17.462], [8.527, 4.588, 21.732], [10.102, 6.494, 17.39], [0.914, 2.896, 19.271], [2.705, 5.641, 14.95], [0.872, 6.166, 19.445], [2.831, 4.521, 21.791], [0.32, 2.733, 23.171], [10.304, 7.847, 19.57], [8.19, 7.888, 22.137], [9.703, 0.768, 23.459], [3.326, 8.023, 18.074], [10.253, 4.525, 19.748], [9.362, 0.886, 19.876], [7.187, 9.681, 22.135], [3.804, 4.571, 18.388], [9.724, 4.558, 23.512], [9.818, 9.695, 17.853], [5.204, 7.736, 21.353], [7.21, 6.207, 21.181], [2.671, 7.478, 19.879], [3.749, 6.111, 22.852], [4.115, 9.869, 22.038], [10.04, 2.339, 17.743], [4.607, 6.394, 18.166], [1.039, 6.717, 15.964], [8.685, 0.574, 15.944], [6.818, 0.051, 18.804], [0.495, 9.618, 23.065], [1.639, -0.056, 14.016], [1.551, 4.543, 14.152], [5.169, 4.432, 16.74], [7.355, 4.296, 17.285], [5.888, 5.099, 13.361], [4.193, 2.118, 13.404], [8.438, 5.322, 14.029], [0.127, 5.638, 14.347], [0.957, 9.488, 16.751], [9.902, 2.28, 15.629], [-0.003, 8.506, 15.51], [0.403, 4.624, 10.911], [7.763, 7.615, 14.062], [8.824, 9.432, 14.696], [7.606, 8.398, 16.457], [-0.043, 0.134, 13.37], [1.588, 1.092, 19.879], [5.658, 1.146, 13.321], [4.139, 0.824, 16.68], [2.314, 8.265, 16.251]]}, "run_times": ["melt and quench of 2 cells with the learned potential PET-MAD, 64 runs (164 atoms): 1,995 to 9,779 s each on 4 vCPUs (AMD EPYC, Intel Xeon).", "r²SCAN relaxation, 128 runs (164 atoms): 112 to 1,323 s each on 16 vCPUs (AMD EPYC, Intel Xeon).", "HSE06 single point, 4 runs (164 atoms): 465 to 847 s each on 16 vCPUs (AMD EPYC, Intel Xeon)."]}